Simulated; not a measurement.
{"material": "amorphous Sr₀.₈Y₀.₂O₁.₁ on GaN", "family": "amorphous insulators on GaN and silicon carbide", "design": {"channel": "GaN", "host": "Sr", "guest": "Y", "share": 0.2, "nitrogen": 0}, "what": "one periodic stack of amorphous Sr₀.₈Y₀.₂O₁.₁ and GaN(0001), with two interfaces", "formula": "Ga120Sr40Y10H18N120O64", "method": "Quenched from the melt with the learned potential PET-MAD, and partly relaxed in r²SCAN with the channel's inner planes held. The barriers use this stack's line-up, HSE06 edges for the channel, and dielectric-dependent PBE0 edges for the vibrating glass. The channel is two mirrored halves, whose backs are capped with hydrogen and face each other across a gap.", "check_against_measurements": {"summary": "Barriers for holes were compared with 18 photoemission values from three groups, mostly of simple oxides on GaN. A change of insulator within one group's values was 0.63 eV off, against 1.03 eV for predicting no change, but among the metal oxides alone it was hardly better than predicting no change. Barriers for electrons failed the same check (1.6 eV off, no better than no change), and oxynitrides, the interface's own dipole and the other properties are unchecked.", "properties": {"barrier for holes": {"bar": "missed, with an error in a change of 0.63 eV, where 0.5 was allowed and predicting no change gives 1.03", "least_change_taken_as_resolved": "0.65 eV"}}, "failed": {"barrier for electrons": "an error in a change of 1.63 eV, against a bar of 0.50 and 1.60 for predicting no change"}}, "known_limit": "Against 12 measured cases on GaN and SiC, ten of this method's conduction edges were within about 0.8 eV, as often high as low. MgO's was about 3 eV too low, and that of an oxide of Al and Ti 1.5 eV too high. So a change in the barrier for electrons between insulators was no better than predicting none.", "caveats": ["By our own rule, a cell is partly crystallised if its cations' strongest Bragg peak is over half a perfect crystal's. Glassy ones have 0.15 to 0.4 of it, and some lie between.", "The hybrid's gaps of these glasses can miss those of real films by about 2 eV either way. Silica's is 9.9 eV against a measured 8.9 (Afanas'ev and Stesmans, 2000), and MgO's barriers on GaN are 2.3 eV for holes and 0.1 for electrons, against a measured 1.2 and 2.8 (Supardan and colleagues, 2019)."], "quench_ps": 13.8, "partly_crystallised": false, "strongest_bragg_peak_of_the_cations": 0.365, "barriers_ev": {"electrons": 0.863, "holes": 0.433}, "r2scan_gap_at_one_k_point_ev": 1.779, "largest_force_left_ev_angstrom": 0.056, "structure_from_learned_potential": {"lattice_angstrom": [[9.567, 5.524, 0.0], [-9.567, 5.524, 0.0], [0.0, 0.0, 52.397]], "sites_fractional": [["Ga", 0.0051, 0.5173, 0.5384], ["Ga", 0.1624, 0.8488, 0.5334], ["Ga", 0.0166, 0.9929, 0.5333], ["Ga", 0.1726, 0.3293, 0.5367], ["Ga", 0.3362, 0.6652, 0.5377], ["Ga", 0.3358, 0.1656, 0.5292], ["Ga", 0.5059, 0.5085, 0.5372], ["Ga", 0.6904, 0.841, 0.5372], ["Ga", 0.5071, 0.9959, 0.539], ["Ga", 0.6648, 0.3251, 0.5386], ["Ga", 0.829, 0.6612, 0.5261], ["Ga", 0.8441, 0.1727, 0.538], ["N", 0.1733, 0.6806, 0.5245], ["N", 0.3422, 0.0016, 0.5229], ["N", 0.1709, 0.1659, 0.5211], ["N", 0.3358, 0.499, 0.5239], ["N", 0.5113, 0.8313, 0.5253], ["N", 0.5037, 0.3361, 0.5245], ["N", 0.6669, 0.6685, 0.5215], ["N", 0.8526, 0.0101, 0.5238], ["N", 0.6715, 0.1641, 0.5247], ["N", 0.8295, 0.4931, 0.5236], ["N", 0.9935, 0.8242, 0.5189], ["N", 0.0089, 0.3458, 0.5257], ["Ga", 0.1679, 0.6677, 0.4868], ["Ga", 0.3357, 0.9989, 0.4853], ["Ga", 0.1661, 0.1676, 0.4844], ["Ga", 0.3333, 0.5001, 0.4867], ["Ga", 0.5013, 0.8328, 0.4875], ["Ga", 0.5028, 0.336, 0.4861], ["Ga", 0.6639, 0.6674, 0.4846], ["Ga", 0.835, 0.0017, 0.4865], ["Ga", 0.6671, 0.1654, 0.4872], ["Ga", 0.8333, 0.4957, 0.4855], ["Ga", 0.0006, 0.8339, 0.4828], ["Ga", 0.0011, 0.3348, 0.4875], ["N", 0.0, 0.5, 0.4737], ["N", 0.1667, 0.8333, 0.4737], ["N", 0.0, 0.0, 0.4737], ["N", 0.1667, 0.3333, 0.4737], ["N", 0.3333, 0.6667, 0.4737], ["N", 0.3333, 0.1667, 0.4737], ["N", 0.5, 0.5, 0.4737], ["N", 0.6667, 0.8333, 0.4737], ["N", 0.5, 0.0, 0.4737], ["N", 0.6667, 0.3333, 0.4737], ["N", 0.8333, 0.6667, 0.4737], ["N", 0.8333, 0.1667, 0.4737], ["Ga", 0.0, 0.5, 0.4363], ["Ga", 0.1667, 0.8333, 0.4363], ["Ga", 0.0, 0.0, 0.4363], ["Ga", 0.1667, 0.3333, 0.4363], ["Ga", 0.3333, 0.6667, 0.4363], ["Ga", 0.3333, 0.1667, 0.4363], ["Ga", 0.5, 0.5, 0.4363], ["Ga", 0.6667, 0.8333, 0.4363], ["Ga", 0.5, 0.0, 0.4363], ["Ga", 0.6667, 0.3333, 0.4363], ["Ga", 0.8333, 0.6667, 0.4363], ["Ga", 0.8333, 0.1667, 0.4363], ["N", 0.1667, 0.6667, 0.4241], ["N", 0.3333, 1.0, 0.4241], ["N", 0.1667, 0.1667, 0.4241], ["N", 0.3333, 0.5, 0.4241], ["N", 0.5, 0.8333, 0.4241], ["N", 0.5, 0.3333, 0.4241], ["N", 0.6667, 0.6667, 0.4241], ["N", 0.8333, 1.0, 0.4241], ["N", 0.6667, 0.1667, 0.4241], ["N", 0.8333, 0.5, 0.4241], ["N", 0.0, 0.8333, 0.4241], ["N", 1.0, 0.3333, 0.4241], ["Ga", 0.1667, 0.6667, 0.3868], ["Ga", 0.3333, 1.0, 0.3868], ["Ga", 0.1667, 0.1667, 0.3868], ["Ga", 0.3333, 0.5, 0.3868], ["Ga", 0.5, 0.8333, 0.3868], ["Ga", 0.5, 0.3333, 0.3868], ["Ga", 0.6667, 0.6667, 0.3868], ["Ga", 0.8333, 1.0, 0.3868], ["Ga", 0.6667, 0.1667, 0.3868], ["Ga", 0.8333, 0.5, 0.3868], ["Ga", 0.0, 0.8333, 0.3868], ["Ga", 1.0, 0.3333, 0.3868], ["N", 0.0, 0.5, 0.3746], ["N", 0.1667, 0.8333, 0.3746], ["N", 0.0, 0.0, 0.3746], ["N", 0.1667, 0.3333, 0.3746], ["N", 0.3333, 0.6667, 0.3746], ["N", 0.3333, 0.1667, 0.3746], ["N", 0.5, 0.5, 0.3746], ["N", 0.6667, 0.8333, 0.3746], ["N", 0.5, 0.0, 0.3746], ["N", 0.6667, 0.3333, 0.3746], ["N", 0.8333, 0.6667, 0.3746], ["N", 0.8333, 0.1667, 0.3746], ["Ga", 0.0, 0.5, 0.3372], ["Ga", 0.1667, 0.8333, 0.3372], ["Ga", 0.0, 0.0, 0.3372], ["Ga", 0.1667, 0.3333, 0.3372], ["Ga", 0.3333, 0.6667, 0.3372], ["Ga", 0.3333, 0.1667, 0.3372], ["Ga", 0.5, 0.5, 0.3372], ["Ga", 0.6667, 0.8333, 0.3372], ["Ga", 0.5, 0.0, 0.3372], ["Ga", 0.6667, 0.3333, 0.3372], ["Ga", 0.8333, 0.6667, 0.3372], ["Ga", 0.8333, 0.1667, 0.3372], ["N", 0.1667, 0.6667, 0.325], ["N", 0.3333, 1.0, 0.325], ["N", 0.1667, 0.1667, 0.325], ["N", 0.3333, 0.5, 0.325], ["N", 0.5, 0.8333, 0.325], ["N", 0.5, 0.3333, 0.325], ["N", 0.6667, 0.6667, 0.325], ["N", 0.8333, 1.0, 0.325], ["N", 0.6667, 0.1667, 0.325], ["N", 0.8333, 0.5, 0.325], ["N", 0.0, 0.8333, 0.325], ["N", 1.0, 0.3333, 0.325], ["H", 0.3333, 1.0, 0.3055], ["H", 0.1667, 0.1667, 0.3055], ["H", 0.3333, 0.5, 0.3055], ["H", 0.5, 0.8333, 0.3055], ["H", 0.6667, 0.6667, 0.3055], ["H", 0.6667, 0.1667, 0.3055], ["H", 0.8333, 0.5, 0.3055], ["H", 0.0, 0.8333, 0.3055], ["H", 1.0, 0.3333, 0.3055], ["Ga", 0.0001, 0.508, 0.0092], ["Ga", 0.1725, 0.8396, 0.9971], ["Ga", 0.992, 0.9896, 0.9984], ["Ga", 0.1467, 0.324, 0.0007], ["Ga", 0.3211, 0.6496, 0.996], ["Ga", 0.3341, 0.173, 0.9981], ["Ga", 0.5028, 0.4997, 0.9964], ["Ga", 0.6624, 0.8332, 0.0093], ["Ga", 0.506, 0.9996, 0.9969], ["Ga", 0.6699, 0.3313, 0.998], ["Ga", 0.8367, 0.6712, 0.0008], ["Ga", 0.8521, 0.1792, 0.9997], ["N", 0.1714, 0.6726, 0.012], ["N", 0.34, 0.0057, 0.0105], ["N", 0.1583, 0.1613, 0.0112], ["N", 0.3282, 0.4889, 0.0101], ["N", 0.4885, 0.823, 0.0113], ["N", 0.5054, 0.337, 0.0112], ["N", 0.6661, 0.6665, 0.013], ["N", 0.8326, 0.0025, 0.0125], ["N", 0.6755, 0.1664, 0.0107], ["N", 0.8296, 0.501, 0.0131], ["N", 0.0055, 0.8343, 0.0126], ["N", 0.0002, 0.3437, 0.0166], ["Ga", 0.1706, 0.6709, 0.0499], ["Ga", 0.3343, 0.0015, 0.0481], ["Ga", 0.1664, 0.1656, 0.0488], ["Ga", 0.3333, 0.4987, 0.0481], ["Ga", 0.4949, 0.8324, 0.0496], ["Ga", 0.5004, 0.3338, 0.0484], ["Ga", 0.666, 0.6633, 0.0504], ["Ga", 0.8365, 0.003, 0.0504], ["Ga", 0.6677, 0.1667, 0.0484], ["Ga", 0.8299, 0.4992, 0.0506], ["Ga", 0.0019, 0.8341, 0.0492], ["Ga", 0.0003, 0.3329, 0.0523], ["N", 0.0, 0.5, 0.0618], ["N", 0.1667, 0.8333, 0.0618], ["N", 0.0, 0.0, 0.0618], ["N", 0.1667, 0.3333, 0.0618], ["N", 0.3333, 0.6667, 0.0618], ["N", 0.3333, 0.1667, 0.0618], ["N", 0.5, 0.5, 0.0618], ["N", 0.6667, 0.8333, 0.0618], ["N", 0.5, 0.0, 0.0618], ["N", 0.6667, 0.3333, 0.0618], ["N", 0.8333, 0.6667, 0.0618], ["N", 0.8333, 0.1667, 0.0618], ["Ga", 0.0, 0.5, 0.0991], ["Ga", 0.1667, 0.8333, 0.0991], ["Ga", 0.0, 0.0, 0.0991], ["Ga", 0.1667, 0.3333, 0.0991], ["Ga", 0.3333, 0.6667, 0.0991], ["Ga", 0.3333, 0.1667, 0.0991], ["Ga", 0.5, 0.5, 0.0991], ["Ga", 0.6667, 0.8333, 0.0991], ["Ga", 0.5, 0.0, 0.0991], ["Ga", 0.6667, 0.3333, 0.0991], ["Ga", 0.8333, 0.6667, 0.0991], ["Ga", 0.8333, 0.1667, 0.0991], ["N", 0.1667, 0.6667, 0.1114], ["N", 0.3333, 1.0, 0.1114], ["N", 0.1667, 0.1667, 0.1114], ["N", 0.3333, 0.5, 0.1114], ["N", 0.5, 0.8333, 0.1114], ["N", 0.5, 0.3333, 0.1114], ["N", 0.6667, 0.6667, 0.1114], ["N", 0.8333, 1.0, 0.1114], ["N", 0.6667, 0.1667, 0.1114], ["N", 0.8333, 0.5, 0.1114], ["N", 0.0, 0.8333, 0.1114], ["N", 1.0, 0.3333, 0.1114], ["Ga", 0.1667, 0.6667, 0.1487], ["Ga", 0.3333, 1.0, 0.1487], ["Ga", 0.1667, 0.1667, 0.1487], ["Ga", 0.3333, 0.5, 0.1487], ["Ga", 0.5, 0.8333, 0.1487], ["Ga", 0.5, 0.3333, 0.1487], ["Ga", 0.6667, 0.6667, 0.1487], ["Ga", 0.8333, 1.0, 0.1487], ["Ga", 0.6667, 0.1667, 0.1487], ["Ga", 0.8333, 0.5, 0.1487], ["Ga", 0.0, 0.8333, 0.1487], ["Ga", 1.0, 0.3333, 0.1487], ["N", 0.0, 0.5, 0.1609], ["N", 0.1667, 0.8333, 0.1609], ["N", 0.0, 0.0, 0.1609], ["N", 0.1667, 0.3333, 0.1609], ["N", 0.3333, 0.6667, 0.1609], ["N", 0.3333, 0.1667, 0.1609], ["N", 0.5, 0.5, 0.1609], ["N", 0.6667, 0.8333, 0.1609], ["N", 0.5, 0.0, 0.1609], ["N", 0.6667, 0.3333, 0.1609], ["N", 0.8333, 0.6667, 0.1609], ["N", 0.8333, 0.1667, 0.1609], ["Ga", 0.0, 0.5, 0.1983], ["Ga", 0.1667, 0.8333, 0.1983], ["Ga", 0.0, 0.0, 0.1983], ["Ga", 0.1667, 0.3333, 0.1983], ["Ga", 0.3333, 0.6667, 0.1983], ["Ga", 0.3333, 0.1667, 0.1983], ["Ga", 0.5, 0.5, 0.1983], ["Ga", 0.6667, 0.8333, 0.1983], ["Ga", 0.5, 0.0, 0.1983], ["Ga", 0.6667, 0.3333, 0.1983], ["Ga", 0.8333, 0.6667, 0.1983], ["Ga", 0.8333, 0.1667, 0.1983], ["N", 0.1667, 0.6667, 0.2105], ["N", 0.3333, 1.0, 0.2105], ["N", 0.1667, 0.1667, 0.2105], ["N", 0.3333, 0.5, 0.2105], ["N", 0.5, 0.8333, 0.2105], ["N", 0.5, 0.3333, 0.2105], ["N", 0.6667, 0.6667, 0.2105], ["N", 0.8333, 1.0, 0.2105], ["N", 0.6667, 0.1667, 0.2105], ["N", 0.8333, 0.5, 0.2105], ["N", 0.0, 0.8333, 0.2105], ["N", 1.0, 0.3333, 0.2105], ["H", 0.3333, 1.0, 0.23], ["H", 0.1667, 0.1667, 0.23], ["H", 0.3333, 0.5, 0.23], ["H", 0.5, 0.8333, 0.23], ["H", 0.6667, 0.6667, 0.23], ["H", 0.6667, 0.1667, 0.23], ["H", 0.8333, 0.5, 0.23], ["H", 0.0, 0.8333, 0.23], ["H", 1.0, 0.3333, 0.23], ["O", 0.0723, 0.9512, 0.7384], ["O", 0.1755, 0.8347, 0.9625], ["Sr", 0.9178, 0.0027, 0.7095], ["O", 0.143, 0.3462, 0.9164], ["O", 0.4884, 0.4954, 0.6846], ["Sr", 0.15, 0.8429, 0.7729], ["O", 0.9407, 0.5825, 0.9243], ["Sr", 0.3671, 0.2752, 0.6577], ["Y", 0.8014, 0.2832, 0.7678], ["O", 0.2552, 0.1811, 0.8564], ["O", 0.1921, 0.8693, 0.6838], ["O", 0.7811, 0.7946, 0.683], ["O", 0.6988, 0.2344, 0.7298], ["O", 0.0008, 0.5693, 0.5717], ["Sr", 0.7695, 0.5629, 0.5894], ["O", 0.401, 0.9326, 0.735], ["O", 0.8559, 0.1762, 0.573], ["O", 0.4692, 0.1303, 0.6873], ["O", 0.9569, 0.0207, 0.6335], ["Y", 0.1524, 0.4869, 0.7816], ["Sr", 0.6709, 0.7691, 0.8809], ["O", 0.6692, 0.5903, 0.8475], ["Sr", 0.1225, 0.1626, 0.9454], ["O", 0.16, 0.1497, 0.6887], ["O", 0.2732, 0.5972, 0.9625], ["Y", 0.6845, 0.5785, 0.6524], ["Sr", 0.4991, 0.4843, 0.7659], ["O", 0.9557, 0.0505, 0.8059], ["Sr", 0.857, 0.8874, 0.7712], ["Sr", 0.7987, 0.1123, 0.8253], ["O", 0.409, 0.995, 0.9037], ["Sr", 0.0642, 0.1639, 0.8832], ["Y", 0.499, 0.8187, 0.7606], ["O", 0.9456, 0.3941, 0.8009], ["O", 0.311, 0.6409, 0.5722], ["Sr", 0.814, 0.5238, 0.8111], ["O", 0.4827, 0.824, 0.6831], ["Sr", 0.9696, 0.0405, 0.589], ["O", 0.6396, 0.0679, 0.7839], ["O", 0.0921, 0.9991, 0.9121], ["Y", 0.2549, 0.0449, 0.7108], ["Sr", 0.5981, 0.0127, 0.8792], ["Sr", 0.4921, 0.6439, 0.8223], ["O", 0.5624, 0.3921, 0.6295], ["O", 0.6046, 0.1751, 0.848], ["Sr", 0.0372, 0.445, 0.9425], ["Sr", 0.3941, 0.3518, 0.5952], ["O", 0.2354, 0.7136, 0.6296], ["Sr", 0.9031, 0.8493, 0.8336], ["Sr", 0.2516, 0.7167, 0.7065], ["O", 0.0243, 0.3901, 0.7473], ["O", 0.9966, 0.2466, 0.9735], ["Sr", 0.0903, 0.4186, 0.5913], ["Sr", 0.6035, 0.3632, 0.7062], ["Sr", 0.4764, 0.1537, 0.7622], ["Sr", 0.4824, 0.1627, 0.9384], ["O", 0.5464, 0.5473, 0.9628], ["Sr", 0.2165, 0.9641, 0.8785], ["Sr", 0.7211, 0.9324, 0.6499], ["Sr", 0.0033, 0.866, 0.658], ["Sr", 0.2068, 0.1814, 0.8109], ["Sr", 0.2288, 0.7895, 0.5879], ["Y", 0.7025, 0.1822, 0.5988], ["Sr", 0.3596, 0.8147, 0.9358], ["O", 0.0206, 0.7707, 0.8592], ["O", 0.813, 0.1246, 0.6873], ["Y", 0.0013, 0.8115, 0.9383], ["O", 0.6577, 0.3222, 0.5734], ["O", 0.9293, 0.7489, 0.7941], ["O", 0.1744, 0.2795, 0.57], ["O", 0.2471, 0.3617, 0.6296], ["Y", 0.576, 0.7149, 0.7023], ["O", 0.5348, 0.8475, 0.8438], ["Sr", 0.0263, 0.2408, 0.6525], ["O", 0.1197, 0.9497, 0.5604], ["O", 0.5273, 0.9862, 0.9631], ["Y", 0.6013, 0.0422, 0.7072], ["O", 0.6955, 0.3373, 0.9636], ["O", 0.4175, 0.6202, 0.7344], ["O", 0.5204, 0.748, 0.915], ["O", 0.29, 0.716, 0.7822], ["O", 0.3075, 0.0477, 0.7951], ["O", 0.5941, 0.0046, 0.624], ["O", 0.9001, 0.3221, 0.6227], ["O", 0.9497, 0.9538, 0.9645], ["Sr", 0.6952, 0.8031, 0.9487], ["Y", 0.7153, 0.509, 0.9398], ["Sr", 0.3943, 0.9354, 0.6521], ["Sr", 0.3453, 0.5879, 0.6491], ["O", 0.6753, 0.3865, 0.7758], ["O", 0.7856, 0.7178, 0.9158], ["O", 0.8309, 0.0162, 0.8665], ["O", 0.4907, 0.9775, 0.5733], ["O", 0.3927, 0.2766, 0.7342], ["Sr", 0.9854, 0.543, 0.646], ["Sr", 0.2596, 0.3822, 0.7138], ["Sr", 0.5065, 0.3152, 0.865], ["O", 0.7581, 0.8482, 0.5695], ["O", 0.6061, 0.7282, 0.7825], ["O", 0.5634, 0.385, 0.9093], ["O", 0.5856, 0.6926, 0.6342], ["O", 0.333, 0.2077, 0.9645], ["O", 0.3043, 0.4282, 0.795], ["Sr", 0.9141, 0.3682, 0.7035], ["O", 0.878, 0.6688, 0.6298], ["Sr", 0.8546, 0.5936, 0.8828], ["O", 0.6745, 0.9, 0.7302], ["Sr", 0.3899, 0.5001, 0.9276], ["Sr", 0.4546, 0.9849, 0.819], ["Sr", 0.5442, 0.7747, 0.5927], ["O", 0.1484, 0.4829, 0.6837], ["O", 0.838, 0.6759, 0.9668], ["O", 0.8092, 0.4927, 0.68], ["O", 0.5456, 0.5406, 0.5708]]}, "structure_after_r2scan": {"lattice_angstrom": [[9.567, 5.524, 0.0], [-9.567, 5.524, 0.0], [0.0, 0.0, 52.397]], "sites_fractional": [["Ga", 0.0007, 0.5154, 0.5378], ["Ga", 0.1603, 0.8478, 0.5339], ["Ga", 0.0134, 0.9919, 0.5341], ["Ga", 0.166, 0.3279, 0.5374], ["Ga", 0.3321, 0.661, 0.5382], ["Ga", 0.3332, 0.1647, 0.5305], ["Ga", 0.5031, 0.5046, 0.5366], ["Ga", 0.6863, 0.8377, 0.537], ["Ga", 0.5025, 0.9939, 0.5379], ["Ga", 0.662, 0.3233, 0.5378], ["Ga", 0.8275, 0.6612, 0.5267], ["Ga", 0.8366, 0.1688, 0.5384], ["N", 0.1713, 0.6792, 0.5247], ["N", 0.3383, 0.0006, 0.5228], ["N", 0.1682, 0.1651, 0.5219], ["N", 0.3314, 0.4958, 0.524], ["N", 0.5072, 0.828, 0.5253], ["N", 0.5009, 0.3336, 0.524], ["N", 0.6652, 0.6671, 0.5213], ["N", 0.8494, 0.0085, 0.5241], ["N", 0.6675, 0.1618, 0.5241], ["N", 0.8267, 0.4927, 0.5231], ["N", 0.992, 0.8244, 0.5192], ["N", 0.0024, 0.3427, 0.5258], ["Ga", 0.1679, 0.668, 0.487], ["Ga", 0.3353, 0.9994, 0.4855], ["Ga", 0.1661, 0.1676, 0.4851], ["Ga", 0.3325, 0.4994, 0.487], ["Ga", 0.5007, 0.832, 0.4876], ["Ga", 0.5018, 0.3351, 0.4862], ["Ga", 0.664, 0.6673, 0.4847], ["Ga", 0.8351, 0.0019, 0.4868], ["Ga", 0.6669, 0.1653, 0.4871], ["Ga", 0.8328, 0.4961, 0.4855], ["Ga", 0.0004, 0.8339, 0.4832], ["Ga", 1.0, 0.3343, 0.4877], ["N", 0.0, 0.5, 0.4737], ["N", 0.1667, 0.8333, 0.4737], ["N", 0.0, 0.0, 0.4737], ["N", 0.1667, 0.3333, 0.4737], ["N", 0.3333, 0.6667, 0.4737], ["N", 0.3333, 0.1667, 0.4737], ["N", 0.5, 0.5, 0.4737], ["N", 0.6667, 0.8333, 0.4737], ["N", 0.5, 0.0, 0.4737], ["N", 0.6667, 0.3333, 0.4737], ["N", 0.8333, 0.6667, 0.4737], ["N", 0.8333, 0.1667, 0.4737], ["Ga", 0.0, 0.5, 0.4363], ["Ga", 0.1667, 0.8333, 0.4363], ["Ga", 0.0, 0.0, 0.4363], ["Ga", 0.1667, 0.3333, 0.4363], ["Ga", 0.3333, 0.6667, 0.4363], ["Ga", 0.3333, 0.1667, 0.4363], ["Ga", 0.5, 0.5, 0.4363], ["Ga", 0.6667, 0.8333, 0.4363], ["Ga", 0.5, 0.0, 0.4363], ["Ga", 0.6667, 0.3333, 0.4363], ["Ga", 0.8333, 0.6667, 0.4363], ["Ga", 0.8333, 0.1667, 0.4363], ["N", 0.1667, 0.6667, 0.4241], ["N", 0.3333, 1.0, 0.4241], ["N", 0.1667, 0.1667, 0.4241], ["N", 0.3333, 0.5, 0.4241], ["N", 0.5, 0.8333, 0.4241], ["N", 0.5, 0.3333, 0.4241], ["N", 0.6667, 0.6667, 0.4241], ["N", 0.8333, 1.0, 0.4241], ["N", 0.6667, 0.1667, 0.4241], ["N", 0.8333, 0.5, 0.4241], ["N", 0.0, 0.8333, 0.4241], ["N", 1.0, 0.3333, 0.4241], ["Ga", 0.1667, 0.6667, 0.3868], ["Ga", 0.3333, 1.0, 0.3868], ["Ga", 0.1667, 0.1667, 0.3868], ["Ga", 0.3333, 0.5, 0.3868], ["Ga", 0.5, 0.8333, 0.3868], ["Ga", 0.5, 0.3333, 0.3868], ["Ga", 0.6667, 0.6667, 0.3868], ["Ga", 0.8333, 1.0, 0.3868], ["Ga", 0.6667, 0.1667, 0.3868], ["Ga", 0.8333, 0.5, 0.3868], ["Ga", 0.0, 0.8333, 0.3868], ["Ga", 1.0, 0.3333, 0.3868], ["N", 0.0, 0.5, 0.3746], ["N", 0.1667, 0.8333, 0.3746], ["N", 0.0, 0.0, 0.3746], ["N", 0.1667, 0.3333, 0.3746], ["N", 0.3333, 0.6667, 0.3746], ["N", 0.3333, 0.1667, 0.3746], ["N", 0.5, 0.5, 0.3746], ["N", 0.6667, 0.8333, 0.3746], ["N", 0.5, 0.0, 0.3746], ["N", 0.6667, 0.3333, 0.3746], ["N", 0.8333, 0.6667, 0.3746], ["N", 0.8333, 0.1667, 0.3746], ["Ga", 0.0, 0.5, 0.3372], ["Ga", 0.1667, 0.8333, 0.3372], ["Ga", 0.0, 0.0, 0.3372], ["Ga", 0.1667, 0.3333, 0.3372], ["Ga", 0.3333, 0.6667, 0.3372], ["Ga", 0.3333, 0.1667, 0.3372], ["Ga", 0.5, 0.5, 0.3372], ["Ga", 0.6667, 0.8333, 0.3372], ["Ga", 0.5, 0.0, 0.3372], ["Ga", 0.6667, 0.3333, 0.3372], ["Ga", 0.8333, 0.6667, 0.3372], ["Ga", 0.8333, 0.1667, 0.3372], ["N", 0.1667, 0.6667, 0.325], ["N", 0.3333, 1.0, 0.325], ["N", 0.1667, 0.1667, 0.325], ["N", 0.3333, 0.5, 0.325], ["N", 0.5, 0.8333, 0.325], ["N", 0.5, 0.3333, 0.325], ["N", 0.6667, 0.6667, 0.325], ["N", 0.8333, 1.0, 0.325], ["N", 0.6667, 0.1667, 0.325], ["N", 0.8333, 0.5, 0.325], ["N", 0.0, 0.8333, 0.325], ["N", 1.0, 0.3333, 0.325], ["H", 0.3333, 1.0, 0.3055], ["H", 0.1667, 0.1667, 0.3055], ["H", 0.3333, 0.5, 0.3055], ["H", 0.5, 0.8333, 0.3055], ["H", 0.6667, 0.6667, 0.3055], ["H", 0.6667, 0.1667, 0.3055], ["H", 0.8333, 0.5, 0.3055], ["H", 0.0, 0.8333, 0.3055], ["H", 1.0, 0.3333, 0.3055], ["Ga", 0.9989, 0.5071, 0.0088], ["Ga", 0.1692, 0.8384, 0.997], ["Ga", 0.9889, 0.9879, 0.9983], ["Ga", 0.1451, 0.3231, 0.0004], ["Ga", 0.3183, 0.6479, 0.9962], ["Ga", 0.3315, 0.1719, 0.9981], ["Ga", 0.5, 0.499, 0.997], ["Ga", 0.6617, 0.833, 0.0092], ["Ga", 0.5035, 0.9978, 0.9967], ["Ga", 0.6671, 0.3291, 0.9981], ["Ga", 0.8342, 0.6698, 0.001], ["Ga", 0.85, 0.1779, 0.9997], ["N", 0.1696, 0.6724, 0.012], ["N", 0.3379, 0.0045, 0.0104], ["N", 0.1561, 0.1602, 0.0112], ["N", 0.3261, 0.4882, 0.0105], ["N", 0.4876, 0.8222, 0.0112], ["N", 0.5032, 0.3358, 0.0113], ["N", 0.6641, 0.6659, 0.0132], ["N", 0.8313, 0.0023, 0.0127], ["N", 0.673, 0.1644, 0.0107], ["N", 0.8279, 0.4992, 0.013], ["N", 0.003, 0.8331, 0.0127], ["N", 0.9986, 0.3427, 0.0164], ["Ga", 0.1702, 0.6708, 0.0497], ["Ga", 0.334, 0.0013, 0.0479], ["Ga", 0.1659, 0.1655, 0.0486], ["Ga", 0.3328, 0.4983, 0.0482], ["Ga", 0.4946, 0.8323, 0.0495], ["Ga", 0.5, 0.3335, 0.0484], ["Ga", 0.6657, 0.6634, 0.0503], ["Ga", 0.8364, 0.003, 0.0503], ["Ga", 0.6674, 0.1663, 0.0483], ["Ga", 0.8298, 0.499, 0.0504], ["Ga", 0.0017, 0.8342, 0.0492], ["Ga", 0.0003, 0.3331, 0.0521], ["N", 0.0, 0.5, 0.0618], ["N", 0.1667, 0.8333, 0.0618], ["N", 0.0, 0.0, 0.0618], ["N", 0.1667, 0.3333, 0.0618], ["N", 0.3333, 0.6667, 0.0618], ["N", 0.3333, 0.1667, 0.0618], ["N", 0.5, 0.5, 0.0618], ["N", 0.6667, 0.8333, 0.0618], ["N", 0.5, 0.0, 0.0618], ["N", 0.6667, 0.3333, 0.0618], ["N", 0.8333, 0.6667, 0.0618], ["N", 0.8333, 0.1667, 0.0618], ["Ga", 0.0, 0.5, 0.0991], ["Ga", 0.1667, 0.8333, 0.0991], ["Ga", 0.0, 0.0, 0.0991], ["Ga", 0.1667, 0.3333, 0.0991], ["Ga", 0.3333, 0.6667, 0.0991], ["Ga", 0.3333, 0.1667, 0.0991], ["Ga", 0.5, 0.5, 0.0991], ["Ga", 0.6667, 0.8333, 0.0991], ["Ga", 0.5, 0.0, 0.0991], ["Ga", 0.6667, 0.3333, 0.0991], ["Ga", 0.8333, 0.6667, 0.0991], ["Ga", 0.8333, 0.1667, 0.0991], ["N", 0.1667, 0.6667, 0.1114], ["N", 0.3333, 1.0, 0.1114], ["N", 0.1667, 0.1667, 0.1114], ["N", 0.3333, 0.5, 0.1114], ["N", 0.5, 0.8333, 0.1114], ["N", 0.5, 0.3333, 0.1114], ["N", 0.6667, 0.6667, 0.1114], ["N", 0.8333, 1.0, 0.1114], ["N", 0.6667, 0.1667, 0.1114], ["N", 0.8333, 0.5, 0.1114], ["N", 0.0, 0.8333, 0.1114], ["N", 1.0, 0.3333, 0.1114], ["Ga", 0.1667, 0.6667, 0.1487], ["Ga", 0.3333, 1.0, 0.1487], ["Ga", 0.1667, 0.1667, 0.1487], ["Ga", 0.3333, 0.5, 0.1487], ["Ga", 0.5, 0.8333, 0.1487], ["Ga", 0.5, 0.3333, 0.1487], ["Ga", 0.6667, 0.6667, 0.1487], ["Ga", 0.8333, 1.0, 0.1487], ["Ga", 0.6667, 0.1667, 0.1487], ["Ga", 0.8333, 0.5, 0.1487], ["Ga", 0.0, 0.8333, 0.1487], ["Ga", 1.0, 0.3333, 0.1487], ["N", 0.0, 0.5, 0.1609], ["N", 0.1667, 0.8333, 0.1609], ["N", 0.0, 0.0, 0.1609], ["N", 0.1667, 0.3333, 0.1609], ["N", 0.3333, 0.6667, 0.1609], ["N", 0.3333, 0.1667, 0.1609], ["N", 0.5, 0.5, 0.1609], ["N", 0.6667, 0.8333, 0.1609], ["N", 0.5, 0.0, 0.1609], ["N", 0.6667, 0.3333, 0.1609], ["N", 0.8333, 0.6667, 0.1609], ["N", 0.8333, 0.1667, 0.1609], ["Ga", 0.0, 0.5, 0.1983], ["Ga", 0.1667, 0.8333, 0.1983], ["Ga", 0.0, 0.0, 0.1983], ["Ga", 0.1667, 0.3333, 0.1983], ["Ga", 0.3333, 0.6667, 0.1983], ["Ga", 0.3333, 0.1667, 0.1983], ["Ga", 0.5, 0.5, 0.1983], ["Ga", 0.6667, 0.8333, 0.1983], ["Ga", 0.5, 0.0, 0.1983], ["Ga", 0.6667, 0.3333, 0.1983], ["Ga", 0.8333, 0.6667, 0.1983], ["Ga", 0.8333, 0.1667, 0.1983], ["N", 0.1667, 0.6667, 0.2105], ["N", 0.3333, 1.0, 0.2105], ["N", 0.1667, 0.1667, 0.2105], ["N", 0.3333, 0.5, 0.2105], ["N", 0.5, 0.8333, 0.2105], ["N", 0.5, 0.3333, 0.2105], ["N", 0.6667, 0.6667, 0.2105], ["N", 0.8333, 1.0, 0.2105], ["N", 0.6667, 0.1667, 0.2105], ["N", 0.8333, 0.5, 0.2105], ["N", 0.0, 0.8333, 0.2105], ["N", 1.0, 0.3333, 0.2105], ["H", 0.3333, 1.0, 0.23], ["H", 0.1667, 0.1667, 0.23], ["H", 0.3333, 0.5, 0.23], ["H", 0.5, 0.8333, 0.23], ["H", 0.6667, 0.6667, 0.23], ["H", 0.6667, 0.1667, 0.23], ["H", 0.8333, 0.5, 0.23], ["H", 0.0, 0.8333, 0.23], ["H", 1.0, 0.3333, 0.23], ["O", 0.0096, 0.9106, 0.7386], ["O", 0.1654, 0.8318, 0.9624], ["Sr", 0.8502, 0.9699, 0.7108], ["O", 0.1344, 0.3412, 0.9165], ["O", 0.422, 0.4646, 0.6841], ["Sr", 0.1, 0.8038, 0.7735], ["O", 0.9269, 0.5739, 0.9246], ["Sr", 0.2892, 0.2476, 0.6569], ["Y", 0.7405, 0.2376, 0.7675], ["O", 0.226, 0.1647, 0.8568], ["O", 0.1278, 0.8375, 0.6839], ["O", 0.7132, 0.7618, 0.6828], ["O", 0.6338, 0.2011, 0.7299], ["O", 0.9917, 0.5686, 0.5708], ["Sr", 0.7544, 0.5543, 0.5888], ["O", 0.3408, 0.8959, 0.736], ["O", 0.8327, 0.1651, 0.5736], ["O", 0.4032, 0.0916, 0.6886], ["O", 0.8958, 0.9966, 0.6338], ["Y", 0.0938, 0.444, 0.7812], ["Sr", 0.6603, 0.7687, 0.8816], ["O", 0.6341, 0.5733, 0.8488], ["Sr", 0.1157, 0.156, 0.945], ["O", 0.09, 0.115, 0.6893], ["O", 0.2641, 0.5909, 0.963], ["Y", 0.62, 0.5442, 0.6529], ["Sr", 0.4368, 0.4497, 0.7661], ["O", 0.9064, 0.9991, 0.8064], ["Sr", 0.8031, 0.8371, 0.7714], ["Sr", 0.7604, 0.0745, 0.8252], ["O", 0.3874, 0.984, 0.9039], ["Sr", 0.041, 0.1546, 0.8836], ["Y", 0.4409, 0.7841, 0.7613], ["O", 0.8868, 0.3426, 0.8004], ["O", 0.3068, 0.6338, 0.5729], ["Sr", 0.7508, 0.462, 0.8123], ["O", 0.4192, 0.7903, 0.6833], ["Sr", 0.9534, 0.0376, 0.5901], ["O", 0.5825, 0.0266, 0.7826], ["O", 0.0723, 0.9892, 0.9122], ["Y", 0.1881, 0.0135, 0.7111], ["Sr", 0.5761, 0.0117, 0.8782], ["Sr", 0.4518, 0.6264, 0.8235], ["O", 0.4872, 0.3595, 0.6313], ["O", 0.5788, 0.1782, 0.8474], ["Sr", 0.0262, 0.4375, 0.9423], ["Sr", 0.3654, 0.4125, 0.5986], ["O", 0.1777, 0.6947, 0.6302], ["Sr", 0.8649, 0.7992, 0.8321], ["Sr", 0.1877, 0.6882, 0.7078], ["O", 0.9657, 0.3427, 0.7466], ["O", 0.9952, 0.2451, 0.9734], ["Sr", 0.0383, 0.3947, 0.5927], ["Sr", 0.5329, 0.325, 0.7052], ["Sr", 0.414, 0.1185, 0.7614], ["Sr", 0.4728, 0.1554, 0.9381], ["O", 0.5383, 0.545, 0.9632], ["Sr", 0.1901, 0.9494, 0.8785], ["Sr", 0.6569, 0.8988, 0.6509], ["Sr", 0.9394, 0.8394, 0.6591], ["Sr", 0.1583, 0.1485, 0.8116], ["Sr", 0.2129, 0.7765, 0.5883], ["Y", 0.6621, 0.1612, 0.5982], ["Sr", 0.3461, 0.8072, 0.9358], ["O", 0.9914, 0.7526, 0.8614], ["O", 0.7472, 0.0911, 0.6877], ["Y", 0.9876, 0.8027, 0.9381], ["O", 0.6559, 0.3177, 0.5724], ["O", 0.8732, 0.6918, 0.7939], ["O", 0.1529, 0.2791, 0.5709], ["O", 0.1736, 0.3449, 0.6305], ["Y", 0.5109, 0.6794, 0.7031], ["O", 0.5204, 0.8488, 0.8419], ["Sr", 0.9546, 0.2142, 0.6536], ["O", 0.1176, 0.9463, 0.561], ["O", 0.5206, 0.9797, 0.9629], ["Y", 0.5358, 0.0061, 0.7082], ["O", 0.688, 0.3305, 0.9637], ["O", 0.3555, 0.5827, 0.735], ["O", 0.507, 0.7414, 0.9155], ["O", 0.2263, 0.6705, 0.7808], ["O", 0.2543, 0.0106, 0.7962], ["O", 0.5404, 0.9798, 0.6239], ["O", 0.8465, 0.3068, 0.6231], ["O", 0.9404, 0.9494, 0.9647], ["Sr", 0.6829, 0.8007, 0.9486], ["Y", 0.7016, 0.5028, 0.9408], ["Sr", 0.3377, 0.9147, 0.6532], ["Sr", 0.2844, 0.5707, 0.6506], ["O", 0.6126, 0.3363, 0.7774], ["O", 0.7685, 0.7074, 0.9165], ["O", 0.803, 0.0185, 0.8696], ["O", 0.485, 0.9763, 0.5721], ["O", 0.325, 0.2391, 0.7339], ["Sr", 0.9324, 0.5241, 0.6483], ["Sr", 0.1889, 0.3487, 0.715], ["Sr", 0.4755, 0.3085, 0.8659], ["O", 0.7525, 0.8451, 0.5693], ["O", 0.5495, 0.6907, 0.7825], ["O", 0.5494, 0.3774, 0.9104], ["O", 0.5166, 0.6538, 0.6316], ["O", 0.3276, 0.204, 0.9644], ["O", 0.2485, 0.3923, 0.7955], ["Sr", 0.8461, 0.3354, 0.7041], ["O", 0.8171, 0.6408, 0.6314], ["Sr", 0.8262, 0.5727, 0.8841], ["O", 0.6098, 0.8642, 0.7301], ["Sr", 0.3807, 0.4946, 0.9279], ["Sr", 0.4269, 0.9844, 0.8193], ["Sr", 0.5374, 0.7838, 0.5921], ["O", 0.0803, 0.4564, 0.6841], ["O", 0.8299, 0.6703, 0.9672], ["O", 0.7409, 0.4611, 0.6802], ["O", 0.5461, 0.5391, 0.5697]]}, "definitions": "The barrier for holes is the channel's valence edge less the insulator's, and that for electrons is the insulator's conduction edge less the channel's. By our own rule, the glass's valence edge passes over one filled level for every 20 anions, which in oxides usually puts it 0.2 to 0.7 eV under the highest, and with nitrogen can put it further. Its conduction edge passes over up to as many empty levels that are spread over fewer than ten atoms.", "run_times": ["r²SCAN and HSE06 on the channel's crystal (4 atoms): 11 s on 16 vCPUs (Intel Xeon).", "melt, quench and vibrations of the glass with PET-MAD, 6 runs (105 atoms): 1,446 to 1,739 s each on 4 vCPUs (AMD EPYC).", "r²SCAN relaxation of the glass in the DFT code, 6 runs (105 atoms): 186 to 586 s each on 16 vCPUs (Intel Xeon).", "levels of the glass in the DFT code, once with HSE06 and twice with dielectric-dependent PBE0, 6 runs (105 atoms): 464 to 1,148 s each on 16 vCPUs (Intel Xeon).", "melt and quench of the insulator on the channel with PET-MAD, 10 runs (282 atoms): 878 to 1,743 s each on 16 vCPUs (AMD EPYC, Intel Xeon).", "r²SCAN relaxation of the stack in the DFT code, 10 runs (372 atoms): 611 to 2,356 s each on 16 vCPUs (Intel Xeon)."]}